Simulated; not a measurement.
{"formula": "MgCo6Ga5", "space_group": "Immm", "property": "magnetic ground state among collinear orders", "method": {"name": "r²SCAN", "program": "dft", "known_error": "On metals of V to Ni other than oxides and halides in our tests, it told rightly whether a magnet has a net moment or is an antiferromagnet in 82 of 96, made strong magnets' net moments 14% too large on average, and gave moments to 13 of 22 that have no magnetic order. Its competing phases and elements may have used any of our builds. Put on one zero, their energies agreed within 0.13 meV per atom in nine of ten, but about one magnetic run in fifty ended in another state."}, "notes": ["The moments are spins alone, and a site's is that within a sphere whose radius is about 0.4 of its atom's shortest bond.", "A label such as Co1 counts that element's sites, in the structure's order.", "r²SCAN puts the magnetic metals Cr, Fe and Co too low in energy beside many of their compounds, so one that has been made can seem unstable, most of all where that element is among its competing phases.", "Plain r²SCAN's moments in the antiferromagnetic metals that we tested were about right where the measured ones are large, but 1 to 2 μB too high where those are about 2 μB or less. Plain r²SCAN also gives moments, small or large, to many metals that have no magnetic order."], "caution": "Some of these results are doubtful; see the notes after them.", "values": {"magnetic_order": "antiferromagnetic", "kind_of_order_is_decided_in_this_method": true, "net_moment_μB_per_formula_unit": 0.0, "site_moments_μB": {"Co1": [0.87, -0.87], "Co2": [0.88, -0.88]}, "list_of_orders": [{"order": "spins opposed in all of the Co2–Co2 pairs at 2.77 Å, none of the Co1–Co1 pairs at 2.78 Å, all of the Co1–Co2 pairs at 2.87 Å and none at 3.96 Å", "energy_meV_per_magnetic_atom": -22}, {"order": "spins opposed in all of the Co2–Co2 pairs at 2.77 Å, none of the Co1–Co1 pairs at 2.78 Å, half of the Co1–Co2 pairs at 2.87 Å and half at 3.96 Å (0.5 to 0.9 μB on Co)", "energy_meV_per_magnetic_atom": -5.7}, {"order": "spins opposed in all of the Co2–Co2 pairs at 2.77 Å, all of the Co1–Co1 pairs at 2.78 Å, half of the Co1–Co2 pairs at 2.87 Å and half at 3.96 Å (0.5 to 0.8 μB on Co)", "energy_meV_per_magnetic_atom": -1.6}, {"order": "spins opposed in none of the Co2–Co2 pairs at 2.77 Å, none of the Co1–Co1 pairs at 2.78 Å, all of the Co1–Co2 pairs at 2.87 Å and all at 3.96 Å (0.6 to 0.8 μB on Co)", "energy_meV_per_magnetic_atom": 0}, {"order": "the ground state's order (spins opposed in half of the Co2–Co2 pairs at 2.77 Å, all of the Co1–Co1 pairs at 2.78 Å, half of the Co1–Co2 pairs at 2.87 Å and all at 3.96 Å)", "energy_meV_per_magnetic_atom": 4.0}]}, "structure": {"cell": {"a": 4.099, "b": 5.686, "c": 12.287}, "sites": [["Mg", "2a", 0, 0, 0], ["Co", "4h", 0, 0.2358, 0.5], ["Co", "8l", 0, 0.2571, 0.1715], ["Ga", "2d", 0.5, 0, 0.5], ["Ga", "4i", 0, 0, 0.3317], ["Ga", "4j", 0.5, 0, 0.1598]], "relaxed_in": "r²SCAN", "starting_structure": "a calculated one from the Alexandria database"}, "ground_state": {"method": "r²SCAN", "program": "dft", "energy_above_hull_meV_per_atom": 21}, "notes_on_the_results": {"notes": ["By their coarse meshes of k-points, the list's energies can be several meV off.", "Spins are opposed in all of the Co1–Co1 pairs at 2.68 Å and in all of the Co2–Co2 pairs at 2.76 Å.", "This is the lowest state found from 28 collinear starts. The list's distances and energies, per Co, are from rougher runs with fewer k-points, on the structure relaxed from parallel spins. With the two compared states relaxed and with the full k-points, this state lies 23 meV per Co below the state that parallel spins led to. The order that is lowest in the list ends 0.6 meV per Co above this one. Some spins of a parallel start turned over by themselves, so there is no relaxed parallel state to compare with. The list leaves out further states, from +3.5 up.", "In its magnetic order, a distortion strains the crystal by up to 2.0%, which is averaged out in the structure that is given."]}}